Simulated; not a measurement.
{"formula": "KCuThSeS2", "space_group": "Cmcm", "property": "orbital make-up of the electronic states", "method": {"name": "r²SCAN+rVV10, with Löwdin's projections of the states", "program": "our DFT code", "known_error": "In our tests on 61 crystals, our DFT code and VASP agreed within 0.05 eV on a centre and 1 point on a share nine times in ten, but another choice of orbitals often changes a share by 10 to 60% of itself, and typically moves a centre by 0.1 eV, or by 0.3 for an early metal's d and 0.7 for a metal's p."}, "notes": ["Our DFT code projects the states on free atoms' orbitals, made orthogonal by Löwdin's method, and our own script averages over energy, so counts and shares are approximate.", "A shell's centre is the mean energy of the middle 80% of its filled states, over all its element's atoms, and its marks are the means around their 10% and 90% points. Its count includes its share of the bonds, so a formally empty shell has one too.", "Energies are from the valence-band top, and states are counted down to −12 eV, or −17 for K 3p, Th 6d, Se 4p and S 3p. A shell may have gaps between its marks, so its centre is a mean and needn't be a level. Weight in a distant band can pull a mark far out, and the centre too.", "The shares of the highest filled and the lowest empty state are means over any states that are degenerate with them. Those within 0.3 eV can differ, since a flatter band nearby can outweigh that state.", "In reality the 5f states of Th are much changed by spin–orbit coupling and by correlation, which are left out, so their figures are only a rough guide.", "The rest of the states lies in shells that aren't named, such as most elements' outer s, or in no orbital, as between the atoms. Most metals' empty p shells aren't projected on, so their neighbours' counts and shares take in part of that weight.", "The d shell of Th is wide enough to take in part of the neighbours' states, so its weight in the filled states can be too high.", "The f shell of Th is empty in the free atom, so its count is mixed in from other states, and its weight in the filled states depends much on the projection.", "r²SCAN puts the empty f levels of Th too low, so their share of the lowest empty states can be too high.", "These states are calculated without spin–orbit coupling, which would split Se 4p, Th 5f and Th 6d.", "The remaining notes are on the crystal's structure and ground state.", "r²SCAN+rVV10 puts Cu's and Ag's filled d levels too high, so such a compound's gap is typically 0.6 to 1.1 eV too narrow, and can close."], "structure": {"cell": {"a": 4.097, "b": 14.015, "c": 10.794}, "sites": [["K", "4c", 0, 0.2436, 0.25], ["Cu", "4c", 0, 0.5289, 0.25], ["Th", "4a", 0, 0, 0], ["Se", "4c", 0, 0.9236, 0.25], ["S", "8f", 0, 0.378, 0.5738]], "relaxed_in": "r²SCAN+rVV10", "starting_structure": "a calculated one from the Open Quantum Materials Database"}, "values": {"filled_shells": {"K 3p": {"electrons_per_atom": 6.0, "centre_eV": -13.47, "lower_mark_eV": -13.6, "upper_mark_eV": -13.2}, "Cu 3d": {"electrons_per_atom": 9.7, "centre_eV": -1.65, "lower_mark_eV": -3.1, "upper_mark_eV": -0.5}, "Th 6d": {"electrons_per_atom": 2.4, "centre_eV": null, "lower_mark_eV": null, "upper_mark_eV": -1.0}, "Th 5f": {"electrons_per_atom": 0.7, "centre_eV": -1.55, "lower_mark_eV": -4.0, "upper_mark_eV": -0.4}, "Se 4p": {"electrons_per_atom": 4.7, "centre_eV": -2.52, "lower_mark_eV": -4.1, "upper_mark_eV": -0.5}, "S 3p": {"electrons_per_atom": 4.7, "centre_eV": -2.46, "lower_mark_eV": -3.8, "upper_mark_eV": -0.7}}, "shares_within_0.3_eV_of_the_valence_band_top_percent": {"Cu 3d": 45, "Se 4p": 30, "S 3p": 15, "Th 5f": 5, "Th 6d": 3, "the rest": 2}, "shares_within_0.3_eV_of_the_conduction_band_bottom_percent": {"Th 6d": 66, "S 3p": 11, "Th 5f": 7, "Cu 3d": 2, "the rest": 15}, "shares_of_the_highest_filled_state_percent": {"Cu 3d": 43, "Se 4p": 38, "S 3p": 10, "Th 5f": 8, "the rest": 1}, "shares_of_the_lowest_empty_state_percent": {"Th 6d": 68, "S 3p": 10, "Cu 3d": 3, "the rest": 19}}, "ground_state": {"method": "r²SCAN+rVV10", "program": "our DFT code", "energy_above_hull_meV_per_atom": 5, "magnetic_order": "none"}, "notes_on_the_results": {"notes": ["Part of Th 6d lies far down, among the s bands, which pull its lower mark down to −12.2 eV, and can pull its centre too, which comes out at −3.89 eV, so neither is given as a value.", "The highest energy at which K 3p holds most of the states is −13.32 eV, and the next band begins 0.20 eV above that."]}, "run_times": {"this_property": ["Our DFT code, r²SCAN+rVV10 single point with density of states (12 atoms, 147 k-points, 1,176-point k-mesh for the density of states): 2.0 min on 16 vCPUs (Intel Xeon)."]}}